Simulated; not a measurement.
{"material": "amorphous La₅₈Ba₄₂ oxide", "nominal_atomic_percent": {"Ba": 18.34, "La": 25.33, "O": 56.33}, "how_its_cells_were_made": "The learned potential PET-MAD-S 1.6 cooled 6 melts of about 103 atoms (starting temperature 3900 to 4500 K) at 86 to 270 K/ps, with its pressure corrected to DFT's, to 45% of their starting temperature, and then to 300 K in a few ps. VASP, in r²SCAN+rVV10 without spin, then relaxed each glass's atoms and volume at 0 K. Springs kept the hot anions from pairing. So fast a quench leaves more disorder than a real glass has, and the composition may really crystallise or unmix.", "cells": 6, "density": {"method": "The volume that VASP's r²SCAN+rVV10 gave after the learned potential's quench.", "known_error": "It was 4% from the measured density (root mean square) in 45 oxide glasses and dense films.", "g_per_cm3": 5.74}, "thermal_conductivity": {"method": "Calculated by the harmonic theory of Allen and Feldman, in r²SCAN+rVV10 without spin, by our plane-wave PAW DFT code. That relaxed each cell's atoms again at its volume, to 0.003 eV/Å, and found its force constants by perturbation theory, at 500 eV and Γ. They were interpolated to 4×4×4 wavevectors, with the long-ranged forces of the Born charges. A mode's diffusivity sums its couplings to the others by the heat flux, and we gave that sum's delta function a Gaussian's standard deviation of 0.63 to 0.68 meV, which is four spacings of the lower half of the modes. The modes have Bose–Einstein statistics, and the structure is frozen at every temperature. Anharmonicity, the long free paths of sound waves, any electrons' heat and a film's interfaces are left out.", "known_error": "It usually reads low, and it failed its check on films. For about 55 bulk oxide glasses at room temperature, it gave a median 0.8 of the measured value, and 0.65 to 1.1 for eight in ten. About a quarter of those were measured as diffusivities, which we multiplied by our own heat capacities. For 19 oxide and nitride films the median was 0.8 too, but that range was 0.5 to 1.6, and it predicted the changes between one laboratory's films no better than assuming none. In–Zn and In–Ga–Zn oxides read 0.45 to 0.75, and no oxide of Hf or Zr could be checked. Other temperatures are nearly unchecked, and the cold values can be much lower still, as Si₃N₄'s was at 100 K.", "numerical_tests": "In tests on three to fourteen oxide cells each, other k-points, a higher cutoff or HSE06 moved the value at 300 K by under 2%. Twice the atoms moved Al₂O₃'s by 2%, and SiO₂'s by −1 ± 8%. VASP's force constants, with our own sum, agreed within 3% in two cells.", "cautions": ["Some of these results are doubtful; see the notes after them."], "at_300_k_w_per_m_k": 0.607, "its_standard_error_over_the_cells": 0.006, "by_cell_at_300_k_w_per_m_k": {"1": 0.588, "2": 0.6, "3": 0.595, "4": 0.627, "5": 0.61, "6": 0.624}, "thermal_diffusivity_at_300_k_mm2_per_s": 0.332, "by_temperature_w_per_m_k": {"100 K": 0.401, "150 K": 0.497, "200 K": 0.553, "250 K": 0.586, "300 K": 0.607, "400 K": 0.631, "500 K": 0.643, "600 K": 0.649}, "notes_on_the_results": {"cautions": ["In cells 3 and 5, the Bragg reflections are near or over our limit for a glass, so there may be some crystalline order.", "In cell 5, some interpolated modes away from Γ are imaginary, and are left out."]}}, "minimum_thermal_conductivity": {"method": "Cahill and Pohl's formula, for comparison, with the speeds of sound from Voigt's averages of VASP's r²SCAN+rVV10 elastic constants. For those a learned potential proposed how the ions follow a strain.", "known_error": "For about 75 oxides and nitrides, the value at 300 K was a median 1.0 times the measured one, and 0.7 to 1.6 for eight in ten. Such cells' Young's moduli average about a fifth under the measured ones, so the speeds are probably a tenth low.", "longitudinal_and_transverse_speeds_km_per_s": [3.7, 1.81], "at_300_k_w_per_m_k": 0.53, "at_high_temperature_w_per_m_k": 0.55}, "thermodynamics": {"method": "Our harmonic sums over the same r²SCAN+rVV10 modes of our DFT code, at constant volume.", "known_error": "They weren't checked against measurements. They leave out anharmonicity, expansion, the glass transition and the configurational entropy.", "heat_capacity_j_per_g_k": {"100 K": 0.186, "150 K": 0.246, "200 K": 0.282, "250 K": 0.305, "300 K": 0.319, "400 K": 0.335, "500 K": 0.343, "600 K": 0.348}, "vibrational_entropy_at_300_k_j_per_k_and_mole_of_atoms": 30.5, "zero_point_energy_mev_per_atom": 41.6}, "vibrations": {"method": "Our sums over the same harmonic r²SCAN+rVV10 modes and Allen–Feldman diffusivities of our DFT code, with the cells pooled. A participation ratio is 1 where all atoms share a mode's energy equally.", "known_error": "They weren't checked against measurements. In four cells of various glasses, VASP's wavenumbers agreed within about 5 cm⁻¹ (root mean square). So small a cell describes the lowest band poorly, and overstates a localised mode's participation ratio.", "columns": ["per cent of the modes", "their mean diffusivity in mm²/s", "per cent of the conductivity at 300 K", "their mean participation ratio at Γ", "per cent of the infrared intensity at Γ, by the Born charges of every cell"], "by_wavenumber_per_cm": {"0 to 50": [6.0, 0.604, 12.3, 0.24, 0.4], "50 to 100": [16.5, 0.45, 24.9, 0.3, 1.7], "100 to 150": [14.7, 0.37, 17.9, 0.34, 4.9], "150 to 200": [12.0, 0.237, 9.1, 0.37, 12.0], "200 to 250": [11.5, 0.25, 8.9, 0.34, 30.1], "250 to 300": [11.7, 0.283, 9.8, 0.32, 25.1], "300 to 350": [9.7, 0.266, 7.2, 0.3, 15.1], "350 to 400": [5.5, 0.248, 3.6, 0.27, 5.4], "400 to 450": [3.4, 0.253, 2.1, 0.26, 2.4], "450 to 500": [4.0, 0.258, 2.3, 0.26, 1.4], "500 to 550": [3.9, 0.2, 1.6, 0.19, 1.1], "550 to 600": [0.9, 0.09, 0.2, 0.09, 0.5], "600 to 650": [0.1, 0.029, 0.0, 0.02, 0.1]}}, "dielectric_response": {"method": "Perturbation theory in r²SCAN+rVV10 by our DFT code, on a shifted 2×2×2 mesh, with the ions' part from the harmonic modes at Γ. One soft mode can dominate that part in a cell, so these are medians over every cell.", "known_error": "These weren't themselves checked against measurements. In 356 oxide cells both constants were a median 2% above those of a method in VASP, whose static constant erred by about 25% against measured oxides. That one was 1.6 to 1.8 times too high for five of nine films with much La or Zr, and only 0.4 to 0.6 of the four highest measured constants, those of Nb₂O₅, SrTa₂O₆, LaLuO₃ and a bismuth borate.", "electronic_dielectric_constant": 3.97, "static_dielectric_constant": 23.4, "mean_born_charges_e": {"Ba": 2.64, "La": 3.89, "O": -2.61}}, "notes_on_the_results": {"remarks": ["1 of the 6 melts showed Bragg peaks at first, and ended amorphous only when cooled again, faster."]}, "run_times": ["r²SCAN+rVV10 relaxation, perturbation theory with a field and Allen–Feldman sums in our DFT code, 6 runs (101 to 103 atoms): 1,733 to 2,140 s each on 16 vCPUs (AMD EPYC)."]}